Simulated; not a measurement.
{"title": "A matched pair for the selective deposition of Mo: MoCp₂H₂, with no inhibitor, on Pt(111) and on SiO₂", "precursor": "MoCp₂H₂ [bis(cyclopentadienyl)dihydridomolybdenum]", "co-reactant": "H₂ [hydrogen]", "series": ["Selective deposition: MoCp₂H₂ [bis(cyclopentadienyl)dihydridomolybdenum], with no inhibitor, on two surfaces. The first is each member in turn, and the second is amorphous SiO₂ with 4.1 OH per nm²", "Selective deposition: each precursor, with no inhibitor, on two surfaces. The first is bare Pt(111), and the second is amorphous SiO₂ with 4.1 OH per nm²"], "method": "Plane-wave PAW DFT, on periodic slabs. Learned potentials quenched any glass and proposed the poses and paths, and r²SCAN+rVV10 refined the lowest, so it gives the structures, bond lengths and charges. The other functionals' energies are single points on those structures, with hybrids only where the slab has a gap. A lower pose or path may exist, and only a few sorts of first reaction were searched.", "known_errors": "Such calculations failed our test of whether they predict a measured selectivity. A kinetic rule, which we fixed beforehand, turned their energies into a call of growth on one surface, on the other, or with no selectivity. It was right for 22 of 50 published cases (44%), where always saying “no selectivity” is right for 25. Of the 25 selective cases it got 6 and had 3 backwards, and it called 9 of the other 25 selective. Where all the functionals agreed it was right for 19 of 38. On 24 further cases it got 11, as does that same guess. This tests the slabs, the energies and that rule together, and says nothing of any one energy's accuracy. The simpler comparisons of rates that are given here weren't tested themselves, and neither they nor the methods' agreement should be read as a forecast of whether or where a film grows. Each surface is one small, ideal patch, which is taken to stay as it is. A rate is that of the most reactive site that was found, however scarce, so a face with few such sites can seem as reactive as one with many. Steps, grain boundaries, dirt, later reactions, the precursor's decomposition in the gas and the growth of nuclei are left out, so a ratio of first steps' rates isn't a film's selectivity. This method's transition states missed our check against measurements: r²SCAN+rVV10 put 18 of 19, mostly of small molecules on silicon and metals, lower against the gas than experiments do, and was off by 0.38 eV on average (76% of their mean size, or 3.7 decades in a rate at 250 °C), and rev-vdW-DF2 by 0.30 eV (59%). A second check judged r²SCAN+rVV10's mean errors by pass marks that we fixed beforehand. Its measurements are mostly of small molecules, and its desorptions mostly of weakly bound ones, near 200 K. The 55 free-energy barriers to desorption from metals were 22% off, mostly too high, which passes, but is no better than guessing one value for all (rev-vdW-DF2 was 30% off, mostly too low, and misses). Without Au and Ag r²SCAN+rVV10's error is 32%, which would miss. The 31 on bare oxides and graphite were 18% off, which passes (rev-vdW-DF2 was 29% off, and misses). The 20 prefactors of desorption were 1.5 decades off, mostly too high, which only just passes, but is no better than guessing one value for all. The 16 free-energy barriers to a first reaction on metals were 26% off, mostly too low, which misses (rev-vdW-DF2 was 26% off, mostly too low, and misses). The 14 free-energy barriers to a layer's decomposition on metals were 51% off, mostly too high, which misses, and is no better than guessing one value for all (rev-vdW-DF2 was 50% off, and misses). The worst was four times too high, in a perfect layer that left its fragments no free site, and 3 more layers gave no value. The 10 chances that a precursor reacts at a collision were 4.2 decades off, too high in 8, which misses, and is no better than guessing one value for all (rev-vdW-DF2 was 4.0 decades off, too high in 8, and misses). About half of those references are our estimates from the dose that saturates a face, whereas the calculation is for its best site. The 12 chances that H₂ or CH₄ reacts at a collision with a metal were 1.6 decades off, too high in 12, which passes (rev-vdW-DF2 was 1.0 decades off, too high in 10, and passes). The 43 full layers' densities were 27% off, which misses. On metals the outcome was right for 42 of 43 molecules that react on heating, and 18 of 27 that leave whole, which misses. Another 5 of its slowest cases hadn't ended. No rate was checked for a precursor of Mo, Ru or Hf, on a native oxide, or for any precursor on a layer. The SiO₂ slab isn't in its lowest form. The values here count from the slab as it was prepared, unless they say otherwise.", "definitions": "Energies are electronic ones, in eV, with no zero-point term. A binding energy, a top and a reaction energy count from the surface and the molecule apart, and are negative where they lie lower. A reaction's top is its highest saddle, or what stands in for one, and its products may lie higher still. Its barrier is that top above the whole molecule's bound state, as it's given. No barrier was searched between that state and the gas or a path's start, so the desorption barrier is taken as the binding's size. A reaction's values are those of the site where its path was followed, and its product may lie lower at another. A table of the fastest reaction's rates takes each method's own fastest at each temperature. A star marks what is bound to the surface, and ·H a molecule or ligand that has taken up a hydrogen.", "rates": {"about": "Rates are by transition-state theory, from each named method's energies on r²SCAN+rVV10's structures, with a value for each temperature. The spread is the range of the methods' logarithms. rev-vdW-DF2 and optB88-vdW are close kin, so their agreement shows little. Gases are ideal, with their translation, rigid rotation, symmetry number and spin. Calculated vibrations are r²SCAN+rVV10's harmonic ones, of the whole molecule and of the surface's light atoms that it engages. A small imaginary one counts as real, and any under 50 cm⁻¹ is raised to that. Estimated vibrations come from a rule of ours, which turns a gas's rigid motions into soft vibrations and is fitted to calculated ones, so their prefactors are only typical ones. On 919 calculated states, most of them outside that fit, it misses the free energy's thermal part by 12% on average (about 13-fold in a rate at 280 °C), and by far more with bulky ligands, so it's shifted to match a like calculated state where there is one. Where H₂ meets a precursor's fragment, the estimate for a top or an added product is instead the median of the like calculated ones, which misses those by 7% on average. Every site is taken to cover 0.2 nm², to match the calculated one, to ignore its neighbours and to trap each molecule that strikes it while it's empty. Desorption follows from that by detailed balance. “At once” marks a constant over kT/h, about 10¹³ s⁻¹, where this theory fails and no spread is given. A reaction's rate is how fast an unreacted site is converted for good, if that were its only reaction. A product can fall back until its by-product leaves, or until a further step uses it up, which is assumed to take a second. Only the time that a site spends unreacted is counted, so a rate can exceed that step's. A reaction with no barrier, whose product lies below the bound molecule, is taken straight from the gas, with no wait as that molecule, so its rate is an upper limit. An H atom that splits off an arriving molecule on a metal is assumed not to return. The rate includes the wait for a molecule, so it can't exceed the collisions, and methods that all reach that limit may still differ on the barrier. Tunnelling, other conformers and a weakly bound molecule's free gliding are left out, so the spread isn't the whole error. These are single steps on an ideal face, and not rates of growth.", "celsius": [150, 250, 350], "pressures_Pa": {"precursor": 10, "co-reactant": 100}}, "surfaces": {"Pt(111)": {"is": "bare Pt(111)", "work_function_eV": {"r²SCAN+rVV10": 5.82}}, "SiO₂": {"is": "amorphous SiO₂ with 4.1 OH per nm²", "note": "This is one patch of 1.5 nm² of one glass, whose sites differ from each other and from other patches'. It has strained small rings, and hollows about 5 Å deep.", "slab's_band_edges_from_the_vacuum_eV": {"r²SCAN+rVV10": {"highest_filled": -8.15, "lowest_empty": -1.93}, "HSE06-D3(BJ)": {"highest_filled": -9.09, "lowest_empty": -1.75}}}}, "precursor_on_the_clean_surfaces": {"Pt(111)": {"cell": "1.07 nm², 64 atoms before the gas, 3×3 k-points and 570 eV", "doubts": ["Some of these results are doubtful; see the notes after them."], "whole_molecule": {"held_by": "3 bonds between its Mo and the face's Pt, 4 bonds between its C and the face's Pt and 1 bond between its H and the face's Pt", "shortest_distances_Å": {"its Mo to the face's Pt": 2.51, "its C to the face's Pt": 2.09, "its H to the face's Pt": 1.75}, "its_most_stretched_bond": "Mo–C, by 95%", "bader_charge_of_the_bound_molecule_e": 0.73, "binding_energy_eV": {"r²SCAN+rVV10": -3.4, "rev-vdW-DF2": -2.82, "optB88-vdW": -2.77, "spread": "0.63 eV (19%)"}, "vibrations": "calculated", "desorption": {"log10_prefactor_per_second_at_250_C": 19.1, "log10_rate_constant_per_second": {"r²SCAN+rVV10": [-21.2, -13.5, -8.3], "rev-vdW-DF2": [-14.3, -7.9, -3.6], "optB88-vdW": [-13.7, -7.4, -3.2], "spread": [7.5, 6.1, 5.1]}}}, "fastest_reaction_by_r²SCAN+rVV10_at_250_C": {"equation": "MoCp₂H₂ → MoH₂(C₅H₅)* + C₅H₅*", "doubts": ["Some of these results are doubtful; see the notes after them."], "sort": "scission of its Mo–C₅H₅ bond", "lengths_at_its_top_Å": {"Mo–C, parting": 4.75}, "bader_charge_of_the_gas's_atoms_at_its_end_e": 0.7, "barrier_eV": {"r²SCAN+rVV10": 0.43, "rev-vdW-DF2": 0.38, "optB88-vdW": 0.33, "spread": "0.10 eV (23%)"}, "reaction_energy_eV": {"r²SCAN+rVV10": -4.01, "rev-vdW-DF2": -3.17, "optB88-vdW": -3.11, "spread": "0.90 eV (22%)"}, "vibrations": "calculated", "log10_prefactor_per_second_at_250_C": 13.7, "notes_on_the_results": {"doubts": ["One of its bonds parts where no saddle was located, so its saddle is that of another stage."]}}, "log10_rate_of_the_fastest_reaction_per_site_per_second": {"r²SCAN+rVV10": [4.2, 4.2, 4.1], "rev-vdW-DF2": [4.2, 4.2, 4.1], "optB88-vdW": [4.2, 4.2, 4.1], "spread": [0.0, 0.0, 0.0]}, "other_reactions": [{"equation": "MoCp₂H₂ → C₁₀H₁₁Mo* + H*, by C–H scission", "r²SCAN+rVV10": {"reaction_energy_eV": -3.7}}, {"equation": "MoCp₂H₂ → MoH(C₅H₅)₂* + H*", "doubts": ["Some of these results are doubtful; see the notes after them."], "r²SCAN+rVV10": {"reaction_energy_eV": -3.43}, "notes_on_the_results": {"doubts": ["Its reaction energy is that of a lower form of the product, to which no way was calculated."]}}], "notes_on_the_results": {"doubts": ["The bound molecule has a bond far longer than in the gas (Mo–C, by 95%), so it's only loosely called whole. Its binding, and the barriers that count from it, are those of a molecule that has already opened or partly come apart.", "The program warned of the electronic state or energy of the bound molecule (unconfirmed nonmagnetic state)."]}}, "SiO₂": {"cell": "1.45 nm², 101 atoms before the gas, 1×1 k-points and 540 eV", "whole_molecule": {"held_by": "3 dihydrogen bonds between its H and the face's H", "shortest_distances_Å": {"its H to the face's H": 1.71}, "bader_charge_of_the_bound_molecule_e": 0.11, "binding_energy_eV": {"r²SCAN+rVV10": -1.25, "rev-vdW-DF2": -1.16, "optB88-vdW": -1.42, "HSE06-D3(BJ)": -1.36, "ωB97M-V": -1.31, "spread": "0.26 eV (21%)"}, "vibrations": "calculated", "desorption": {"log10_prefactor_per_second_at_250_C": 17.3, "log10_rate_constant_per_second": {"r²SCAN+rVV10": [3.9, 6.5, 8.2], "rev-vdW-DF2": [5.0, 7.4, 9.0], "optB88-vdW": [1.9, 4.9, 6.9], "HSE06-D3(BJ)": [2.5, 5.4, 7.3], "ωB97M-V": [3.2, 5.9, 7.7], "spread": [3.1, 2.5, 2.1]}}}, "fastest_reaction_by_r²SCAN+rVV10_at_250_C": {"equation": "O–H* + MoCp₂H₂ → O–MoH(C₅H₅)₂* + H₂", "doubts": ["Some of these results are doubtful; see the notes after them."], "sort": "exchange of its H with the face's O–H", "lengths_at_its_top_Å": {"O–H, parting": 2.14, "Mo–H, parting": 2.48, "H–H, forming": 0.76, "Mo–O, forming": 2.92}, "barrier_eV": {"r²SCAN+rVV10": 1.46, "rev-vdW-DF2": 1.37, "optB88-vdW": 1.24, "HSE06-D3(BJ)": 1.62, "ωB97M-V": 1.51, "spread": "0.38 eV (26%)"}, "reaction_energy_with_the_by_product_in_the_gas_eV": {"r²SCAN+rVV10": -0.87, "rev-vdW-DF2": -0.86, "optB88-vdW": -1.23, "HSE06-D3(BJ)": -0.81, "ωB97M-V": -0.92, "spread": "0.42 eV (48%)"}, "desorption_barrier_of_the_by_product_eV": {"r²SCAN+rVV10": 0.06, "rev-vdW-DF2": 0.06, "optB88-vdW": 0.08, "HSE06-D3(BJ)": 0.08, "ωB97M-V": 0.08, "spread": "0.02 eV"}, "vibrations": "calculated", "log10_prefactor_per_second_at_250_C": 13.0, "notes_on_the_results": {"doubts": ["Bonds changed as its surface was relaxed, so that may differ from its description."]}}, "log10_rate_of_the_fastest_reaction_per_site_per_second": {"r²SCAN+rVV10": [-3.8, -2.7, -2.3], "rev-vdW-DF2": [-3.3, -2.7, -2.3], "optB88-vdW": [-1.0, 0.9, 0.8], "HSE06-D3(BJ)": [-5.5, -3.2, -2.7], "ωB97M-V": [-4.3, -2.7, -2.3], "spread": [4.5, 4.1, 3.5]}, "other_reactions": [{"equation": "O–H* + MoCp₂H₂ → O–MoH₂(C₅H₅)* + CpH", "r²SCAN+rVV10": {"reaction_energy_with_the_by_product_in_the_gas_eV": 1.22}}]}}, "co_reactant_on_the_clean_surface": {"Pt(111)": {"cell": "1.07 nm², 64 atoms before the gas, 3×3 k-points and 570 eV", "doubts": ["Some of these results are doubtful; see the notes after them."], "whole_molecule": {"held_by": "no bond or hydrogen bond, going by distances", "shortest_distances_Å": {"its H to the face's Pt": 2.55}, "bader_charge_of_the_bound_molecule_e": -0.01, "binding_energy_eV": {"r²SCAN+rVV10": -0.08, "rev-vdW-DF2": -0.05, "optB88-vdW": -0.07, "spread": "0.03 eV"}, "vibrations": "calculated", "desorption": {"log10_prefactor_per_second_at_250_C": 11.1, "log10_rate_constant_per_second": {"r²SCAN+rVV10": [11.1, 11.1, 11.1], "rev-vdW-DF2": [11.4, 11.4, 11.3], "optB88-vdW": [11.2, 11.2, 11.2], "spread": [0.3, 0.3, 0.2]}}}, "fastest_reaction_by_r²SCAN+rVV10_at_250_C": {"equation": "H₂ → H* + H* (one of its paths)", "doubts": ["Some of these results are doubtful; see the notes after them."], "sort": "a reaction in which its H–H bond parts", "bader_charge_of_the_gas's_atoms_at_its_end_e": -0.01, "reaction_energy_eV": {"r²SCAN+rVV10": -1.05, "rev-vdW-DF2": -0.78, "optB88-vdW": -0.69, "spread": "0.36 eV (34%)"}, "vibrations": "calculated", "notes_on_the_results": {"doubts": ["No barrier was found on the path to its product. By r²SCAN+rVV10 at 250 °C its H could return within a second, so its rate holds only if that H is carried off."]}}, "log10_rate_of_the_fastest_reaction_per_site_per_second": {"r²SCAN+rVV10": [6.3, 6.2, 6.2], "rev-vdW-DF2": [6.3, 6.2, 6.2], "optB88-vdW": [6.3, 6.2, 6.2], "spread": [0.0, 0.0, 0.0]}, "other_reactions": [{"equation": "H₂ → H* + H* (one of its paths)", "doubts": ["Some of these results are doubtful; see the notes after them."], "r²SCAN+rVV10": {"top_eV": -0.06, "reaction_energy_eV": -1.05}, "notes_on_the_results": {"doubts": ["Its saddle is very loose, or another motion's."]}}], "notes_on_the_results": {"doubts": ["The program warned of the electronic state or energy of the bound molecule (unconfirmed nonmagnetic state)."]}}}, "co_reactant_on_what_the_precursor_leaves_at_250_C": {"SiO₂": {"the_fragment": "It's the product of O–H* + MoCp₂H₂ → O–MoH(C₅H₅)₂* + H₂. The fragment is taken as given. By r²SCAN+rVV10 at 250 °C and 10 Pa it forms at 10^-2.7 s⁻¹ for each site. That first reaction has doubts of its own. An atom that is called the face's may be the fragment's.", "cell": "1.45 nm², 122 atoms before the gas, 1×1 k-points and 540 eV", "whole_molecule": {"held_by": "no bond or hydrogen bond, going by distances", "shortest_distances_Å": {"its H to the face's H": 2.27}, "bader_charge_of_the_bound_molecule_e": 0.0, "binding_energy_eV": {"r²SCAN+rVV10": -0.14, "rev-vdW-DF2": -0.14, "optB88-vdW": -0.16, "HSE06-D3(BJ)": -0.17, "ωB97M-V": -0.14, "spread": "0.03 eV (21%)"}, "vibrations": "calculated", "desorption": {"log10_prefactor_per_second_at_250_C": 13.1, "log10_rate_constant_per_second": {"r²SCAN+rVV10": [12.6, 12.7, 12.7], "rev-vdW-DF2": [12.5, 12.6, 12.7], "optB88-vdW": [12.3, 12.5, 12.6], "HSE06-D3(BJ)": [12.2, 12.4, 12.5], "ωB97M-V": [12.5, 12.6, 12.7], "spread": [0.4, 0.3, 0.2]}}}, "fastest_reaction_by_r²SCAN+rVV10_at_250_C": {"equation": "MoH(C₅H₅)₂* + H₂ → MoH₂(C₅H₅)₂* + H*, with that H on an atom that held the fragment, and then MoC₁₀H₁₂ leaves to the gas", "doubts": ["Its top is the highest structure on the lowest way through all that DFT's search calculated, and may be no true saddle.", "Some of these results are doubtful; see the notes after them."], "sort": "scission of its H–H bond across the fragment's bond to the face", "lengths_at_its_top_Å": {"H–H, parting": 0.76, "H–O, forming": 2.15, "Mo–H, forming": 2.48}, "barrier_eV": {"r²SCAN+rVV10": 1.22, "rev-vdW-DF2": 1.21, "optB88-vdW": 1.22, "HSE06-D3(BJ)": 1.23, "ωB97M-V": 1.26, "spread": "0.05 eV (4%)"}, "top_eV": {"r²SCAN+rVV10": 1.08, "rev-vdW-DF2": 1.07, "optB88-vdW": 1.06, "HSE06-D3(BJ)": 1.07, "ωB97M-V": 1.12, "spread": "0.06 eV (6%)"}, "reaction_energy_with_the_by_product_in_the_gas_eV": {"r²SCAN+rVV10": 0.87, "rev-vdW-DF2": 0.86, "optB88-vdW": 1.23, "HSE06-D3(BJ)": 0.81, "ωB97M-V": 0.92, "spread": "0.42 eV (48%)"}, "desorption_barrier_of_the_by_product_eV": {"r²SCAN+rVV10": 1.19, "rev-vdW-DF2": 1.1, "optB88-vdW": 1.38, "HSE06-D3(BJ)": 1.29, "ωB97M-V": 1.21, "spread": "0.28 eV (24%)"}, "vibrations": "calculated", "log10_prefactor_per_second_at_250_C": 11.6, "notes_on_the_results": {"doubts": ["An approximate top stands in for its transition state, so its rate is rough.", "Its by-product was taken away and the rest relaxed. A short scan of any bond that held it met nothing harder than the reaction itself, but no saddle was searched for, so the rate is an upper limit."]}}, "log10_rate_of_the_fastest_reaction_per_site_per_second": {"r²SCAN+rVV10": [-9.2, -6.6, -4.8], "rev-vdW-DF2": [-9.0, -6.5, -4.7], "optB88-vdW": [-8.9, -6.4, -4.6], "HSE06-D3(BJ)": [-9.0, -6.4, -4.7], "ωB97M-V": [-9.7, -7.0, -5.1], "spread": [0.8, 0.6, 0.5]}, "other_reactions": [{"equation": "MoH(C₅H₅)₂* + H₂ → MoH₂(C₅H₅)* + CpH", "doubts": ["Some of these results are doubtful; see the notes after them."], "r²SCAN+rVV10": {"top_eV": 1.73, "reaction_energy_with_the_by_product_in_the_gas_eV": 2.04}, "notes_on_the_results": {"doubts": ["Its top is a constrained structure, and no saddle."]}}]}}, "comparison": {"about": "These are calculated steps on ideal slabs, and no forecast of whether or where a film grows, even where the methods agree. A rule that we built on such steps called 22 of 50 published cases of selective deposition rightly (44%), where always saying “no selectivity” gets 25. What follows comes from the same states as the rates above. The precursor's uptake is how often an empty site gains it for at least a second. Where the bound molecule stays that long, every collision is assumed to count, less any that a calculated saddle before that state turns back. Otherwise it's the collisions times the chance of its likeliest reaction that leaves its central atom there. It has a range where a product can fall back or carry that atom off, or where the whole molecule, if it ignored its neighbours, would fill most sites but leaves within a second, as the further step that uses that state up takes a second or no time. Where r²SCAN+rVV10 has a by-product leave within that second, its calculated exit is the further step, and gives no range.", "log10_of_the_precursor's_uptake_on_Pt(111)_over_that_on_SiO₂": {"r²SCAN+rVV10": ["0.0 to 7.5", 6.9, 6.5], "rev-vdW-DF2": ["4.5 to 7.5", 6.9, 6.5], "optB88-vdW": ["0.0 to 2.9", 3.2, 3.4], "spread": [4.6, 3.7, 3.1]}, "at_250_C": "By r²SCAN+rVV10, on Pt(111) the precursor binds by 3.4 eV and stays, and is assumed to be taken up at every collision, which is an upper limit, as any barrier on its way in is left out. On Pt(111) its bound state already has a bond far longer than in the gas, and so is partly reacted. On SiO₂ the precursor is taken up by reacting (O–H* + MoCp₂H₂ → O–MoH(C₅H₅)₂* + H₂), at about 10^-3 s⁻¹. Its calculated uptake is at least tenfold faster on Pt(111) by all 3 methods. It's over 1 s⁻¹ on both by optB88-vdW."}, "run_times": {"about": "Measured hours of all the calculations that this pair draws on, most of which other records share. A card is a GPU.", "programs": ["dft", "dft", "PET-MAD-S 1.6.0", "simple-dftd3 1.7"], "r²SCAN+rVV10": {"core_hours": 1687.58}, "rev-vdW-DF2": {"core_hours": 76.51}, "optB88-vdW": {"core_hours": 72.54}, "HSE06-D3(BJ)": {"core_hours": 12.56, "card_hours": 0.06}, "ωB97M-V": {"core_hours": 52.5, "card_hours": 0.17}, "searches, and other runs": {"core_hours": 298.7, "card_hours": 0.19}}}